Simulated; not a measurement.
{"formula": "Bi14O16(SeO4)5", "space_group": "C2", "property": "dielectric response", "method": {"name": "r²SCAN perturbation theory, at 0 K", "program": "dft", "known_error": "In our tests of r²SCAN on salts of Pb or Bi, without spin–orbit coupling, the static permittivity was typically 17% from the measured one and up to 68% (12 crystals), and no electronic permittivity under 10 was compared with a measurement."}, "notes": ["r²SCAN can greatly overstate the polar distortion of a salt of Pb or Bi, and the frequencies and the static permittivity may then be well off.", "The indices and the reflectance, at normal incidence, hold well below the gap and above the vibrations, and the polarisability is by Clausius and Mossotti's relation. A single permittivity is a mean over directions, and the single index and the reflectance follow from the mean electronic permittivity. The principal indices are listed lowest first, and the birefringence is their spread.", "Tensors have x along a and y in the plane of a and b, and a Born tensor is that of the atom at its site's listed position, with a row for each direction of the field. An element's sites are numbered in the structure's order.", "The listed frequencies are harmonic, at Γ and transverse, with each degenerate set given once. Stability away from Γ wasn't calculated.", "The static permittivity is for a cell that keeps its shape, so it leaves out any part from a piezoelectric strain.", "The remaining notes are on the crystal's structure and ground state.", "With spin–orbit coupling a gap in r²SCAN is usually too narrow, so it needn't be nearer the real one than the gap without."], "caution": "The crystal's structure or ground state is in some doubt; see the notes after the results.", "structure": {"cell": {"a": 35.095, "b": 5.72, "c": 8.316, "beta": 101.44}, "sites": [["Bi", "4c", 0.0262, 0.0028, 0.3217], ["Bi", "4c", 0.0513, 0.499, 0.6129], ["Bi", "4c", 0.1021, 0.4945, 0.2621], ["Bi", "4c", 0.1314, 0.9895, 0.5538], ["Bi", "4c", 0.1788, 0.0031, 0.2172], ["Bi", "4c", 0.2107, 0.5707, 0.5323], ["Bi", "4c", 0.2441, 0, 0.8178], ["Se", "2a", 0, 0.4949, 0], ["Se", "4c", 0.0796, 0.0038, 0.938], ["Se", "4c", 0.1682, 0.5238, 0.893], ["O", "2b", 0, 0.2317, 0.5], ["O", "2b", 0, 0.7249, 0.5], ["O", "4c", 0.0132, 0.3366, 0.8538], ["O", "4c", 0.0356, 0.6575, 0.1016], ["O", "4c", 0.0443, 0.8658, 0.8116], ["O", "4c", 0.0669, 0.1319, 0.0991], ["O", "4c", 0.0732, 0.2731, 0.4307], ["O", "4c", 0.0778, 0.7592, 0.4444], ["O", "4c", 0.0967, 0.1939, 0.823], ["O", "4c", 0.1139, 0.8183, 0.0203], ["O", "4c", 0.1344, 0.5819, 0.7304], ["O", "4c", 0.1479, 0.2227, 0.3695], ["O", "4c", 0.1519, 0.7395, 0.3828], ["O", "4c", 0.1575, 0.4089, 0.0602], ["O", "4c", 0.1938, 0.7643, 0.9525], ["O", "4c", 0.1997, 0.9244, 0.6181], ["O", "4c", 0.1992, 0.3426, 0.8296], ["O", "4c", 0.2295, 0.7376, 0.3308], ["O", "4c", 0.232, 0.2197, 0.3066]], "relaxed_in": "r²SCAN", "starting_structure": "a guess, made by putting other elements into another crystal's structure, and relaxing or resizing it with learned potentials"}, "values": {"static_permittivity": 34.4, "electronic_permittivity": 4.87, "ionic_permittivity": 29.5, "refractive_index": 2.21, "principal_refractive_indices": [2.157, 2.218, 2.246], "birefringence": 0.089, "reflectance_below_the_gap": 0.142, "electronic_polarisability_Å3_per_formula_unit": 110, "static_permittivity_tensor": [[46.5, 0, 1.1], [0, 34.5, 0], [1.1, 0, 22.1]], "electronic_permittivity_tensor": [[5.04, 0, 0.02], [0, 4.92, 0], [0.02, 0, 4.65]], "born_charges_e": [{"site": "Bi1", "mean": 4.87, "tensor": [[5.19, 0.11, -0.07], [-0.34, 5.21, 0.04], [-0.04, -0.05, 4.2]]}, {"site": "Bi2", "mean": 4.58, "tensor": [[4.79, 0.01, -0.44], [-0.43, 4.85, 0], [-0.32, -0.06, 4.1]]}, {"site": "Bi3", "mean": 4.79, "tensor": [[5.2, 0.07, 0.17], [0.38, 5.35, -0.05], [0.2, 0.09, 3.82]]}, {"site": "Bi4", "mean": 4.3, "tensor": [[5.45, -0.27, 0.06], [0.01, 3.94, -0.52], [0.01, -0.46, 3.5]]}, {"site": "Bi5", "mean": 4.57, "tensor": [[5.05, 0.26, 0.01], [0.09, 4.94, 0.14], [0.18, 0.05, 3.72]]}, {"site": "Bi6", "mean": 3.94, "tensor": [[3.96, -0.14, 0.42], [-0.15, 3.9, 0.08], [0.25, -0.05, 3.96]]}, {"site": "Bi7", "mean": 4.03, "tensor": [[4.08, 0.3, -0.39], [0.54, 4.3, 0.1], [-0.34, 0.24, 3.72]]}, {"site": "Se1", "mean": 4.2, "tensor": [[3.77, 0, 0.4], [0, 3.74, 0], [0.29, 0, 5.11]]}, {"site": "Se2", "mean": 4.18, "tensor": [[3.84, -0.2, 0.35], [0.03, 3.65, 0.09], [0.26, -0.27, 5.06]]}, {"site": "Se3", "mean": 4.12, "tensor": [[3.89, -0.05, -0.04], [-0.09, 3.77, 0], [-0.01, 0.29, 4.7]]}, {"site": "O1", "mean": -2.81, "tensor": [[-3.12, 0, 0.5], [0, -3.16, 0], [0.68, 0, -2.14]]}, {"site": "O2", "mean": -2.87, "tensor": [[-3.39, 0, -0.15], [0, -3.29, 0], [-0.12, 0, -1.93]]}, {"site": "O3", "mean": -2.0, "tensor": [[-1.55, 0.06, 0.52], [0.08, -1.88, -0.86], [0.49, -0.83, -2.58]]}, {"site": "O4", "mean": -2.02, "tensor": [[-2.2, -0.32, -0.94], [-0.3, -1.79, -0.67], [-0.87, -0.61, -2.07]]}, {"site": "O5", "mean": -2.05, "tensor": [[-2.18, -0.25, -0.93], [-0.24, -1.75, -0.71], [-0.87, -0.68, -2.23]]}, {"site": "O6", "mean": -2.08, "tensor": [[-1.67, 0.07, 0.68], [0.05, -1.83, -0.81], [0.62, -0.78, -2.73]]}, {"site": "O7", "mean": -2.81, "tensor": [[-3.11, -0.32, 0.59], [-0.25, -3.17, -0.35], [0.55, -0.33, -2.16]]}, {"site": "O8", "mean": -2.84, "tensor": [[-3.48, -0.33, -0.02], [0.12, -3.13, 0.14], [-0.03, 0.16, -1.91]]}, {"site": "O9", "mean": -1.83, "tensor": [[-1.5, -0.09, 0.4], [-0.08, -1.75, 0.69], [0.39, 0.76, -2.23]]}, {"site": "O10", "mean": -1.99, "tensor": [[-2.19, 0.39, -0.8], [0.29, -1.77, 0.51], [-0.71, 0.57, -2.02]]}, {"site": "O11", "mean": -1.91, "tensor": [[-1.85, 0.14, -0.67], [0.17, -1.58, 0.54], [-0.59, 0.53, -2.29]]}, {"site": "O12", "mean": -2.62, "tensor": [[-2.67, 0.92, 0.61], [0.57, -3.1, 0.65], [0.54, 0.39, -2.08]]}, {"site": "O13", "mean": -2.73, "tensor": [[-3.29, -0.25, -0.17], [-0.66, -2.76, -0.2], [-0.26, -0.13, -2.14]]}, {"site": "O14", "mean": -1.99, "tensor": [[-1.62, -0.26, 0.65], [-0.12, -1.83, 0.78], [0.54, 0.86, -2.53]]}, {"site": "O15", "mean": -2.06, "tensor": [[-1.81, -0.36, -0.02], [-0.6, -2.36, -0.44], [0.03, -0.31, -2.01]]}, {"site": "O16", "mean": -2.49, "tensor": [[-3.11, 0.38, -0.97], [0.12, -2.2, -0.6], [-0.96, -0.66, -2.15]]}, {"site": "O17", "mean": -2.1, "tensor": [[-2.14, 0.88, 0.48], [0.93, -2.16, -0.22], [0.58, -0.49, -2.01]]}, {"site": "O18", "mean": -2.53, "tensor": [[-2.52, 0.58, 0.7], [0.85, -2.68, -0.25], [0.53, 0.36, -2.39]]}, {"site": "O19", "mean": -2.58, "tensor": [[-3.19, -0.9, -0.53], [-0.93, -2.79, 0.18], [-0.61, 0.19, -1.77]]}], "infrared_active_frequencies_cm-1": [32, 33, 34, 39, 40, 46, 49, 52, 52, 57, 58, 62, 63, 65, 68, 68, 69, 71, 73, 74, 75, 76, 78, 80, 81, 82, 85, 86, 88, 89, 91, 94, 95, 95, 97, 99, 99, 104, 107, 109, 112, 114, 117, 120, 125, 126, 127, 129, 132, 138, 139, 141, 142, 144, 147, 148, 149, 150, 154, 157, 161, 161, 170, 170, 179, 181, 184, 187, 193, 199, 202, 206, 210, 210, 218, 227, 235, 239, 243, 252, 260, 266, 278, 279, 284, 300, 306, 313, 314, 315, 317, 325, 328, 329, 339, 340, 342, 349, 355, 362, 372, 376, 377, 379, 384, 388, 388, 392, 394, 394, 395, 398, 399, 402, 403, 407, 408, 409, 411, 414, 417, 419, 420, 423, 426, 430, 434, 455, 466, 469, 476, 485, 492, 505, 511, 513, 528, 532, 543, 576, 620, 628, 785, 789, 789, 792, 806, 807, 812, 813, 818, 819, 830, 831, 835, 843, 845, 848, 856, 856, 866, 869], "permittivity_that_each_adds": [0.52, 0.0, 1.28, 0.22, 0.31, 0.06, 1.62, 0.17, 0.18, 0.01, 0.08, 0.53, 0.17, 0.26, 0.44, 0.06, 2.11, 0.01, 0.84, 1.33, 0.78, 0.03, 0.11, 0.91, 0.41, 1.34, 0.6, 0.28, 0.11, 0.74, 0.51, 0.77, 0.1, 0.74, 0.15, 1.77, 0.24, 0.09, 0.04, 0.21, 0.1, 0.1, 0.82, 0.0, 0.4, 0.17, 0.01, 0.08, 0.07, 0.01, 0.08, 0.0, 0.07, 0.0, 0.03, 0.01, 0.02, 0.32, 0.03, 0.0, 0.02, 0.05, 0.03, 0.03, 0.01, 0.08, 0.03, 0.19, 0.0, 0.14, 0.02, 1.33, 0.25, 0.13, 0.03, 0.08, 0.01, 0.02, 1.07, 0.01, 0.09, 0.01, 0.3, 0.4, 0.18, 0.0, 0.22, 0.05, 0.0, 0.01, 0.09, 0.13, 0.0, 0.0, 0.0, 0.04, 0.0, 0.0, 0.01, 0.06, 0.12, 0.0, 0.12, 0.0, 0.41, 0.25, 0.08, 0.02, 0.01, 0.01, 0.03, 0.0, 0.04, 0.01, 0.08, 0.01, 0.0, 0.0, 0.0, 0.0, 0.06, 0.0, 0.0, 0.0, 0.02, 0.01, 0.01, 0.0, 0.0, 0.08, 0.0, 0.0, 0.01, 0.12, 0.01, 0.0, 0.0, 0.03, 0.0, 0.05, 0.01, 0.0, 0.0, 0.06, 0.04, 0.01, 0.06, 0.03, 0.01, 0.0, 0.0, 0.0, 0.0, 0.0, 0.0, 0.0, 0.0, 0.03, 0.01, 0.0, 0.01, 0.09], "other_optical_frequencies_cm-1": [], "highest_polar_longitudinal_frequency_cm-1": 910}, "ground_state": {"method": "r²SCAN", "program": "dft", "energy_above_hull_meV_per_atom": 0, "magnetic_order": "none"}, "notes_on_the_results": {"notes": ["Of the 29.5 that the ions add to the mean permittivity, 2.11 comes from the vibration at 69 cm⁻¹ (kinetic energy 63% Bi, 21% O and 16% Se). The lowest vibration that adds 0.1 or more is at 32 cm⁻¹ (62% Bi, 28% O and 10% Se), and adds 0.52. The polar vibrations' mean frequency, weighted by what each adds and taken over inverse squares, is 73 cm⁻¹.", "The lowest optical vibration's kinetic energy is 62% Bi, 28% O and 10% Se, and the highest one's 79% O and 21% Se.", "The remaining notes are on the crystal's structure and ground state.", "The ground state's band edges weren't searched for again with spin–orbit coupling, so its gap with that may be too wide.", "Without spin–orbit coupling, a wide gap in r²SCAN of an oxide of Bi is typically within about 10% of the measured edge of absorption."]}, "run_times": {"this_property": ["r²SCAN DFPT Γ-point phonons, permittivity and Born charges with their ground state (55 atoms, 15 k-points, further k-points of its own for the field's response): 10 min on 16 vCPUs (AMD EPYC).", "r²SCAN DFPT Γ-point phonons with their ground state (55 atoms, 60 k-points): 51 min on 16 vCPUs (AMD EPYC).", "Together these used 16 vCPU-hours."]}}